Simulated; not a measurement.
{"formula": "YHf4Ru5", "space_group": "P4/mmm", "property": "orbital make-up of the electronic states", "method": {"name": "r²SCAN, with Löwdin's projections of the states", "program": "our DFT code", "known_error": "In our tests on 61 crystals, our DFT code and VASP agreed within 0.05 eV on a centre and 1 point on a share nine times in ten, but another choice of orbitals often changes a share by 10 to 60% of itself, and typically moves a centre by 0.1 eV, or by 0.3 for an early metal's d and 0.7 for a metal's p."}, "notes": ["Our DFT code projects the states on free atoms' orbitals, made orthogonal by Löwdin's method, and our own script averages over energy, so counts and shares are approximate.", "A shell's centre is the mean energy of the middle 80% of its filled states, over all its element's atoms, and its marks are the means around their 10% and 90% points. Its count includes its share of the bonds, so a formally empty shell has one too.", "Energies are from the Fermi level, and states are counted down to −12 eV, or −17 for Y 4d and Hf 5d. A shell may have gaps between its marks, so its centre is a mean and needn't be a level. Weight in a distant band can pull a mark far out, and the centre too.", "Densities of states are of both spins, and are converged to about 5%, except beside narrow peaks and in dips. Those at the Fermi level are averaged over about 0.1 eV, so beside a steep edge they take in its tail.", "The rest of the states lies in shells that aren't named, such as most elements' outer s, or in no orbital, as between the atoms. Most metals' empty p shells aren't projected on, so their neighbours' counts and shares take in part of that weight.", "The d shell of Y is wide enough to take in part of the neighbours' states, so its weight in the filled states and at the Fermi level can be too high.", "These states are calculated without spin–orbit coupling, which would split Hf 5d."], "structure": {"cell": {"a": 3.253, "c": 16.431}, "sites": [["Y", "1a", 0, 0, 0], ["Hf", "2g", 0, 0, 0.2039], ["Hf", "2g", 0, 0, 0.4015], ["Ru", "1d", 0.5, 0.5, 0.5], ["Ru", "2h", 0.5, 0.5, 0.1137], ["Ru", "2h", 0.5, 0.5, 0.306]], "relaxed_in": "r²SCAN", "starting_structure": "a calculated one from the Open Quantum Materials Database"}, "values": {"filled_shells": {"Y 4d": {"electrons_per_atom": 2.1, "centre_eV": -2.16, "lower_mark_eV": -3.8, "upper_mark_eV": -0.6}, "Hf 5d": {"electrons_per_atom": 2.8, "centre_eV": -2.79, "lower_mark_eV": -4.4, "upper_mark_eV": -1.0}, "Ru 4d": {"electrons_per_atom": 7.4, "centre_eV": -2.43, "lower_mark_eV": -4.0, "upper_mark_eV": -1.2}}, "states_at_the_fermi_level_per_eV_per_atom": 0.22, "mean_states_per_eV_per_atom_in_ranges_from_the_fermi_level": {"−1.5 to 0 eV": 0.77, "−0.3 to 0 eV": 0.25, "0 to 0.3 eV": 0.2, "0 to 1.5 eV": 0.53}, "shares_at_the_fermi_level_percent": {"Ru 4d": 38, "Hf 5d": 25, "Y 4d": 10, "the rest": 28}, "states_at_the_fermi_level_per_eV_per_atom_of_its_element": {"Y 4d": 0.21, "Hf 5d": 0.14, "Ru 4d": 0.17}}, "ground_state": {"method": "r²SCAN", "program": "our DFT code", "energy_above_hull_meV_per_atom": 0, "magnetic_order": "none"}, "notes_on_the_results": {"notes": ["Within 1.5 eV of the Fermi level the density of states, per eV and atom and averaged over about 0.1 eV, is highest (1.75) at the lower end of that range. Within 1.5 eV of the Fermi level it is lowest (0.17) at +0.40 eV."]}, "run_times": {"this_property": ["Our DFT code, r²SCAN single point with density of states (10 atoms, 363 k-points, 1,600-point k-mesh for the density of states): 19 s on 16 vCPUs (AMD EPYC)."]}}